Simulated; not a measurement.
{"formula": "Eu2ZnGe2OS6", "space_group": "P-42_1m", "property": "relaxed structure and ground state", "method": {"name": "r²SCAN", "program": "dft", "in_general": "The crystal is relaxed with density functional theory in a plane-wave PAW code, using r²SCAN, a meta-GGA functional, with spin. DFT starts from a learned potential's guess (PET-MAD or PET-OMat) where that lies near the starting structure, and from the starting structure too where the guess goes far. A few collinear magnetic orders are tried wherever a moment survives, and the relaxation keeps the starting symmetry unless such an order lowers it. All this is at 0 K, for perfectly ordered crystals, without zero-point energy, spin–orbit coupling, a Hubbard U or long-range dispersion forces.", "caveats": ["r²SCAN can make the volume of a compound of divalent Eu 5% too small. It also binds trivalent Eu too weakly, by about 0.6 eV for each Eu atom beyond its usual error, in our test against measurement."]}, "notes": ["r²SCAN can make the volume of a compound of divalent Eu 5% too small. It also binds trivalent Eu too weakly, by about 0.6 eV for each Eu atom beyond its usual error, in our test against measurement."], "caution": "Some of these results are doubtful; see the notes after them.", "structure": {"cell": {"a": 9.369, "c": 6.147}, "sites": [["Eu", "4e", 0.8429, 0.6571, 0.0008], ["Ge", "4e", 0.8726, 0.3726, 0.5791], ["Zn", "2b", 0.5, 0.5, 0.5], ["S", "8f", 0.6742, 0.4371, 0.7492], ["S", "4e", 0.8657, 0.3657, 0.2279], ["O", "2c", 0, 0.5, 0.7006]], "relaxed_in": "r²SCAN", "starting_structure": "a measured one from the Crystallography Open Database", "before_relaxation": {"space_group": "P-42_1m", "cell": {"a": 9.384, "c": 6.151}, "sites": [["Eu", "4e", 0.8422, 0.6578, 0.002], ["Ge", "4e", 0.8729, 0.3729, 0.5793], ["Zn", "2b", 0.5, 0.5, 0.5], ["S", "8f", 0.6759, 0.4372, 0.7482], ["S", "4e", 0.8651, 0.3651, 0.2311], ["O", "2c", 0, 0.5, 0.6976]]}}, "values": {"volume_Å3_per_atom": 22.48, "density_g_per_cm3": 4.45, "formation_energy_eV_per_atom": -1.423, "cohesive_energy_eV_per_atom": 4.27, "band_gap_eV": 0.15, "least_direct_gap_eV": 0.17, "magnetic_order": "ferromagnetic", "net_spin_moment_μB_per_formula_unit": 14.0, "largest_atomic_spin_moment_μB": 6.81}, "measured": ["The calculation began from the structure of COD 7249574 (Wang et al., CrystEngComm, 2024, doi:10.1039/D4CE01051E)."], "notes_on_the_results": {"notes": ["Relaxed Eu₂ZnGe₂OS₆: space group P-42_1m, 24 atoms in the primitive cell, 22.48 Å³ per atom, 4.45 g/cm³", "Neighbours: Eu has 1 O at 2.78 Å and 7 S at 3.02 to 3.10 Å. Ge has 1 O at 1.85 Å and 3 S (1 at 2.16 and 2 at 2.22 Å) [GeOS₃ tetrahedron, angles 100 to 117°]. Zn has 4 S at 2.31 Å [ZnS₄ tetrahedron, angles 97 to 116°]. S1 has 1 Ge at 2.22 Å, 1 Zn at 2.31 Å (Ge–S–Zn 110°) and 2 Eu at 3.02 and 3.04 Å. S2 has 1 Ge at 2.16 Å and 3 Eu (2 at 3.07 and 1 at 3.10 Å). O has 2 Ge at 1.85 Å (132° apart) and 2 Eu at 2.78 Å. The shortest Ge–Ge distance is 3.38 Å, Ge–Zn 3.72 Å and Eu–Ge 3.73 Å.", "Formation energy: −1.423 eV per atom, from distorted bcc Eu (space group Cmme, antiferromagnetic in r²SCAN), hcp Zn (space group P6_3/mmc), Ge (space group Fd-3m), O₂ molecules and orthorhombic S₈ (space group Fddd).", "Magnetism: undecided, since the lowest states are too close to rank with confidence. One has opposed spins and no net moment, and the results here are for another, which is ferromagnetic, with a net moment of 14.00 μB per formula unit (μ₀M = 0.605 T). The moments within atomic spheres, whose radii are about 0.4 of each atom's shortest bond and so grow with it, are Eu 6.81 μB.", "No state is clearly lower than this one, of those found from 11 collinear starts. On the structure relaxed from parallel spins, rougher runs with fewer k-points give the states these energies in meV per Eu, by the share of Eu–Eu pairs that are opposed: none at 4.16 Å, none at 5.00 Å, all at 6.15 Å and none at 7.07 Å, −0.3; none at 4.16 Å, half at 5.00 Å, all at 6.15 Å and all at 7.07 Å, 0.0; parallel, 0; none at 4.16 Å, all at 5.00 Å, all at 6.15 Å and none at 7.07 Å, +0.1; all at 4.16 Å, half at 5.00 Å, all at 6.15 Å and all at 7.07 Å, +0.1. With the full k-points, and relaxed only where that promised a gain, the best other state lies 0.3 meV per Eu lower. That is within these runs' error, and here parallel spins are shown. The list leaves out further states, from +0.2 up.", "Band gap (r²SCAN): 0.15 eV, indirect, from Z to Γ. Both edges belong to the majority spin. The least direct gap within one spin is 0.17 eV, at Γ. But r²SCAN puts europium's filled 4f states too high, so the real gap may be much wider."], "on_the_method": {"caveats": ["The least direct gap within one spin is 0.17 eV, at Γ. But r²SCAN puts europium's filled 4f states too high, so the real gap may be much wider."]}}, "run_times": {"this_calculation": ["The learned potential PET-OMat, first guess at the structure, which DFT may not use (24 atoms): 8 s on 4 vCPUs (Intel Xeon).", "r²SCAN single point, 5 runs (24 atoms, spin-polarised): from 47 s (16 k-points) to 92 s (36 k-points, light settings) on 4 vCPUs (Intel Xeon), summing to 6.3 min.", "r²SCAN single point, 13 runs (spin-polarised): from 14 s (24 atoms, 24 k-points, light settings) to 86 s (48 atoms, 18 k-points, light settings) on 16 vCPUs, summing to 8.1 min.", "r²SCAN relaxation (24 atoms, 45 k-points, spin-polarised, 5 steps): 25 s on 16 vCPUs (AMD EPYC).", "r²SCAN single point with band energies, 2 runs (24 atoms, 72 k-points, spin-polarised): 37 s (bands at 13 k-points) and 86 s (bands at 34 k-points) on 16 vCPUs (AMD EPYC).", "Together these used 3.3 vCPU-hours."]}}